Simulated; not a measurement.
{"formula": "TiAuAl", "space_group": "F-43m", "property": "band gap", "method": {"name": "HSE06, without phonons or spin–orbit coupling, but for the values that name the coupling", "program": "dft", "known_error": "In our tests on 150 semiconductors to which it gave 1 to 4 eV, HSE06 missed the measured gap by 0.3 eV on average, and was up to about 1 eV too narrow in ionic ones."}, "notes": ["HSE06's band edges were sought on its k-mesh, at points where the ground state's bands lie at or near their edges, and where its own levels pointed to a narrower gap. So a place that symmetry doesn't fix is usually taken from those bands, and is only rough.", "The change that spin–orbit coupling makes to the gap is from HSE06 made self-consistent with it.", "Coordinates of k are in the reciprocal axes of the conventional cell."], "caution": "The crystal's structure or ground state is in some doubt; see the notes after the results.", "values": {"band_gap_eV": 1.06, "gap_type": "indirect", "valence_top_at": "near k = (0.2, 0.2, 0)", "conduction_bottom_at": "X", "least_direct_gap_eV": 1.24, "least_direct_gap_at": "X", "band_gap_with_spin_orbit_eV": 1.03, "gap_type_with_spin_orbit": "indirect, but nearly direct", "least_direct_gap_with_spin_orbit_eV": 1.04}, "structure": {"cell": {"a": 6.068}, "sites": [["Ti", "4a", 0, 0, 0], ["Au", "4c", 0.25, 0.25, 0.25], ["Al", "4b", 0.5, 0.5, 0.5]], "relaxed_in": "r²SCAN", "starting_structure": "a calculated one from the Alexandria database"}, "ground_state": {"method": "r²SCAN", "program": "dft", "energy_above_hull_meV_per_atom": 42, "band_gap_eV": 0.85, "band_gap_with_spin_orbit_eV": 0.76, "magnetic_order": "none"}, "notes_on_the_results": {"notes": ["The remaining notes are on the crystal's structure and ground state.", "The crystal lies 42 meV per atom above another structure of this formula, one from the Materials Project in space group P6_3/mmc."]}, "run_times": {"this_property": ["HSE06 single point with band energies, 2 runs (3 atoms): 6 s (4×4×4 k-mesh, bands at 1 k-point) and 13 s (7×7×7 k-mesh, bands at 3 k-points) on 16 vCPUs (AMD EPYC).", "HSE06+SOC single point with band energies (3 atoms, 4×4×4 k-mesh, bands at 1 k-point): 17 s on 16 vCPUs (AMD EPYC).", "Together these used 9.6 vCPU-minutes."]}}